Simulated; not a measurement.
{"formula": "Cu2Al2Se3S", "space_group": "C2", "property": "point defect", "of": {"defect": "interstitial H"}, "method": {"name": "r²SCAN supercell at one k-point, searched from several starting structures in PBEsol, corrected for its size, and set against HSE06's band edges", "program": "VASP 6.6.1, with our DFT code for the band edges and the permittivity, and pydefect 0.10.1 for the correction", "known_error": "Hydrogen's levels were 0.07 eV from measured ones on average in eight semiconductors; formation energies were 0.5 eV off for Schottky and Frenkel pairs, nearly all in halides, and a like calculation of neutral oxygen vacancies was 0.8 eV off."}, "notes": ["Charges from +1 to −1 were calculated, in a supercell of 48 atoms whose images lie 10.3 Å apart. There, at one mean-value k-point, away from Γ, VASP relaxed twelve defect structures with PBEsol, and then, with r²SCAN, the best at each charge that the defect held. A relaxation stops, often at its first step in the second functional, once it is predicted to gain under 4 meV more in the first or 8 meV in the second, and that gain is counted. One that runs out of steps may have up to 50 meV left. The size correction (after Kumagai and Oba) uses a static permittivity of 8.5 to 8.9 by axis.", "H₂ is taken as no richer than at 1000 K and 1 bar, and all else is at 0 K. Steam and hydrogen's other gaseous compounds are counted only as solids at 0 K, so in a crystal that hydrogen reduces easily the true formation energy is higher.", "Only its likeliest places were calculated, so a lower one may have been missed. Only the nearest neighbours are listed, so longer bonds may be left out. HSE06 often makes so wide a gap too narrow, by a few tenths of an eV or, in the widest, by over 2 eV, so levels may lie further from one edge or both than is given, and one just inside the true gap may be missed. The edges' error also passes into the formation energies of charged states, and of those with a shallow or localised carrier.", "The remaining notes are on the crystal's structure and ground state.", "r²SCAN puts Cu's and Ag's filled d levels too high, so such a compound's gap is typically 0.6 to 1.1 eV too narrow, and can close."], "caution": "Some of these results are doubtful; see the notes after them.", "structure": {"cell": {"a": 12.183, "b": 5.52, "c": 5.516, "beta": 116.53}, "sites": [["Cu", "4c", 0.1179, 0, 0.8519], ["Al", "4c", 0.1227, 0.4793, 0.3787], ["Se", "2a", 0, 0.7332, 0], ["Se", "4c", 0.2502, 0.7341, 0.7502], ["S", "2b", 0, 0.2471, 0.5]], "relaxed_in": "r²SCAN", "starting_structure": "a calculated one from the Open Quantum Materials Database"}, "values": {"host_band_gap_eV": 2.46, "stable_charges": [1, -1], "transition_levels": [{"charges": "+1/-1", "above_valence_band_eV": 0.98, "below_conduction_band_eV": 1.48}], "formation_energy_with_fermi_level_at_valence_band_top_eV": {"+1": 1.01, "-1": 2.97}, "formation_energy_with_fermi_level_in_mid_gap_eV": 1.74, "growth_for_these_energies": {"favours_the_defect": "most", "chemical_potentials_from_elements_at_0_K_eV": {"H": -0.71}, "in_equilibrium_with": ["H₂ gas at 1000 K and 1 bar"]}}, "ground_state": {"method": "r²SCAN", "program": "our DFT code", "energy_above_hull_meV_per_atom": 4, "magnetic_order": "none"}, "notes_on_the_results": {"notes": ["Aligned by the mean electrostatic potential, HSE06's valence-band top lies 0.73 eV below r²SCAN's, and its conduction-band bottom 0.06 eV above r²SCAN's, whose gap is 1.68 eV with the supercell's settings. Unless it is said below, a deep level stays put while those edges move, so its depth changes by that edge's shift.", "The level (+1/−1) takes more than one electron at once (negative U), and there the charge 0 lies 0.29 eV higher with its hole self-trapped (and its self-interaction taken out).", "At a charge of +1, it has 1 S at 1.38 Å, and one Cu atom has moved 0.8 Å away from it. At a charge of −1, it has 2 Al at 1.77 Å.", "The following capture's numbers are only for information, and aren't settled, since one of its two states is never stable. At a charge of 0 the defect can capture an electron from the conduction-band bottom, which frees 1.77 eV. The atoms then move, by 8.7 amu^½ Å in mass-weighted distance, and give 0.88 eV to phonons, so the emission peaks at 0.89 eV. Of that relaxation, 0.07 eV is the correction for the cell's size, mostly for the ions' polarisation beyond it. The motion and its forces are only those within the cell. By the forces that set off that motion, the phonons' mean energy is 41 meV, and so the Huang–Rhys factor is 21. That makes the band 0.44 eV wide at half its height in the cold, and 0.55 eV at 300 K. The two states' parabolas cross 0.23 eV up, which is the classical barrier to capture without light. Any error in HSE06's gap passes into these energies. This capture is at the level (0/−1), 0.69 eV above the valence-band top and 1.77 eV below the conduction-band bottom. That isn't among the levels above, since the state at a charge of 0 misses being stable by 0.29 eV where it comes nearest. In that state the hole traps itself. It is shared by two Cu, which close from 3.73 to 2.80 Å and hold 31% of its orbital each.", "With the Fermi level at the valence-band top, the formation energy is 2.28 eV at a charge of 0. By these runs that charge is never stable."]}, "run_times": {"this_property": ["Our DFT code, r²SCAN single point (8 atoms, 60 k-points): 9 s on 4 vCPUs (Intel Xeon).", "Our DFT code, HSE06 single point with band energies (8 atoms, 60 k-points, bands at 2 k-points): 64 s on 16 vCPUs (AMD EPYC).", "Our DFT code, r²SCAN single point with band energies (8 atoms, 135 k-points, bands at 4 k-points): 18 s on 4 vCPUs (Intel Xeon 6975P-C).", "Our DFT code, r²SCAN DFPT Γ-point phonons, permittivity and Born charges with their ground state (8 atoms, 96 k-points, further k-points of its own for the field's response): 1.9 min on 4 vCPUs (AMD EPYC 9R45).", "pydefect, finite-size charge corrections, 21 runs: 2 to 3 s each on 4 vCPUs (AMD EPYC), summing to 47 s.", "Its runs, timed or not, include those on the perfect crystal, and any on an element, but not those behind its hull of competing phases."]}}